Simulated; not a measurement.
{"step": "Mo(NH)F2* → Mo(HF)NF*", "face": "β-Mo₂N(001)", "about": "Part of a network of reactions for the thermal atomic layer deposition of Mo2N on itself. The slab was cut from the crystal at rev-vdW-DF2's lattice (a = 4.244, c = 7.987 Å), and is 10.3 Å thick, with its lowest 67% of atoms held and Mo and N outermost. In rev-vdW-DF2 it had the lowest surface energy of 12 endings with the film's own formula, of 8 low-index faces that aren't polar, each in its smallest cell. In rev-vdW-DF2's tests of this slab with Cl, CO and an adatom, a finer k-mesh than the energies' moved an energy of adsorption by up to 0.03 eV (1.3%), a wider cell (where the site was the same) by 0.01 eV (0.4%), and more held layers by 0.01 eV (0.6%), where the percentages are of those energies' mean size. In rev-vdW-DF2 3.5% of the bulk crystal's phonon modes are imaginary, down to 125i cm⁻¹, so it may distort, though this slab didn't. By that functional's static energies this ending would take up more N wherever the film is stable, so a lone fragment here binds to a face that would probably be partly covered. Vibrations are taken on a rigid slab, so by the reduced mass the stretch of a bond to one of its N, other than H's, can be a quarter or more too low. The film is taken to be this form of the crystal, though it may grow in another, or be amorphous.", "method": "Plane-wave PAW DFT in our DFT code. rev-vdW-DF2 made the structures and vibrations, from starts that learned potentials proposed, and r²SCAN+rVV10, optB88-vdW and RPBE are single points on those structures. optB88-vdW is close kin to rev-vdW-DF2, so their agreement shows little, and RPBE has no dispersion, so it binds large fragments too weakly. A star marks what is adsorbed. Each fragment is alone in its cell on a clean face, where a film that grows is crowded and rough. Energies are electronic, with no zero-point energy unless they say so. The slab is Mo72N36, with its lowest 72 atoms held, in a cell of 1.08 nm² by 27.5 Å, with a dipole correction. Its k-mesh is 2×2 shifted for structures and 3×3 shifted for energies, which are extrapolated from a Gaussian smearing of 0.2 eV. Each energy had a search for lower electronic states. rev-vdW-DF2's also tested for a magnet, and the other methods have spin only where it found one. Wavenumbers are with the slab held still, so by the reduced mass the stretch of a bond to one of its atoms is too low, by up to about half where that atom is much the lighter. Reactants and products are each at their lowest found, and apart, from runs that aren't among those timed here. Atoms count as bonded within 1.22 times the sum of their covalent radii plus 0.1 Å, and hollows of different stacking aren't told apart.", "search": "The learned potential PET-MAD began 18 scans and 40 guesses with the bonds half made, and refined the lowest, which it also tried at 24 other places. Another learned potential climbed from 32 copies of the lowest tops. DFT tried 3 of the lowest paths, and a lower one may exist. Moves between sites and conformers are taken to be faster than the step. One calculator jumped between all these structures, which is the likely cause of any warning on its trajectory's energy.", "known_errors": ["Against 15 barriers of small molecules on Ru, Rh, Ir and NiAl, derived from measurements (three are those of functionals that match molecular beams, one of them RPBE), the mean absolute error was 0.41 eV (46% of the mean size) in rev-vdW-DF2, 0.50 (55%) in r²SCAN+rVV10, 0.35 (39%) in optB88-vdW and 0.16 (18%) in RPBE. On average rev-vdW-DF2 put the 7 from the gas 0.56 eV (77%) too low, the 5 splittings on the surface 0.29 eV (31%) too low and the 3 recombinations 0.28 eV (22%) too high. In rev-vdW-DF2, 29 differences between them of over 0.2 eV (0.87 on average) were 58% off, and 86% had the right sign. So rev-vdW-DF2 missed our pass mark (0.2 eV and 25%, with differences under 50% off and 85% right in sign). RPBE met it. Trends between faces are barely tested. No measured case had a halogen, a precursor or a large ligand, or was on Mo or a silicide.", "In all 26 whole reactions that were checked against tabulated enthalpies (of metal halides, carbonyls and RuO₄), all four methods put the way from the gaseous precursor to the film too far uphill, by a mean 1.6 to 1.9 eV a molecule (47% to 57% of the mean size). Their spread doesn't show this error, and how it's shared among the steps is unknown.", "A random 162 steps were searched again on PET-MAD alone, about three times as hard and from another seed. In rev-vdW-DF2 its top was over 0.1 eV lower (about 14% of a typical barrier) in 24, and that much higher in 11. Only 10 of the lower ones were converged saddles that lead to the products, and those were at most 0.5 eV lower.", "As a test of the program alone, VASP made r²SCAN+rVV10 single points on the same structures for 1099 steps of smaller fragments without spin. Its barriers differed from our DFT code's by a mean 0.004 eV (0.6% of their mean size), and by at most 0.03."], "outcome": "On the lowest proposed path DFT found no saddle, and its products relaxed straight back to the reactants. The path may rise further, so the barrier is a lower bound for it. The top is no stationary point: DFT relaxed it with its reacting coordinates held where PET-MAD's path was highest, and with springs on any other bond within the adsorbate that was about to part.", "top_above_the_reactants_eV": {"r²SCAN+rVV10": 1.67, "optB88-vdW": 1.59, "RPBE": 1.51}, "reaction_energy_eV": {"rev-vdW-DF2": 1.79, "r²SCAN+rVV10": 1.88, "optB88-vdW": 1.82, "RPBE": 1.85, "range": "0.09 eV, 5% of their mean size (0.09 eV without RPBE)", "signs": "agree"}, "rates": {"about": "By transition-state theory, at kT/h over the highest in free energy of the top and the two sides, with no tunnelling, diffusion or count of equivalent paths. Where two fragments meet, a constant is per site, and is to be multiplied by both coverages. The adsorbate's atoms vibrate harmonically on a rigid slab, with imaginary modes and those under 50 cm⁻¹ raised to that, which understates the entropy of what is loosely bound.", "°C": [200, 300, 400], "forward": {"rev-vdW-DF2_zero_point_change_to_the_top_eV": -0.13, "rev-vdW-DF2_prefactor_over_the_top_at_300_°C_per_s": "1.3e+13", "log10_rate_constant_per_s": {"rev-vdW-DF2": [-4.6, -1.3, 1.0], "r²SCAN+rVV10": [-5.6, -2.1, 0.3], "optB88-vdW": [-5.0, -1.6, 0.7], "RPBE": [-5.2, -1.8, 0.6], "range": [1.0, 0.8, 0.7], "range_without_RPBE": [1.0, 0.8, 0.7]}}, "backward": "In every method its free energy only falls, so it's at the theory's ceiling of kT/h, about 1e13 per s."}, "in_rev-vdW-DF2": {"apart": {"Mo(NH)F2*": "Mo to 4 Mo; F to 1 Mo; N to 1 Mo", "Mo(HF)NF*": "Mo to 4 Mo; F to 1 Mo; N to 2 Mo"}, "along_the_path": {"before": {"eV_against_the_top_on_the_structures_mesh": -1.38, "parting_N4–H5_Å": 1.02, "forming_F2–H5_Å": 2.74, "bonded": "Mo to 4 Mo; F to 1 Mo; N to 1 Mo"}, "top": {"eV_against_the_top_on_the_structures_mesh": 0.0, "parting_N4–H5_Å": 1.4, "forming_F2–H5_Å": 1.1, "bonded": "Mo to 4 Mo; F to 1 Mo; N to 1 Mo"}}, "at_the_top": {"bonds_to_the_slab_Å": {"Mo1–Mo(s)": [2.66, 2.68, 2.68, 2.76], "F3–Mo(s)": [2.13], "N4–Mo(s)": [1.96]}, "own_bonds_Å": {"Mo1–F2": 2.21, "Mo1–F3": 2.07, "Mo1–N4": 1.87, "Mo1–H5": 2.13, "F2–H5": 1.1}, "bader_charge_e": -0.91, "bader_charges_e": {"Mo1": 1.02, "F2": -0.7, "F3": -0.7, "N4": -1.14, "H5": 0.62}, "work_function_eV": {"clean": 4.15, "with_it": 4.88}, "d_band_centre_of_the_bonded_atoms_when_clean_eV": -0.3, "largest_move_of_a_slab_atom_Å": 0.16, "wavenumbers_cm-1": "591i 49 105 113 167 173 228 239 282 442 517 686 806 940 1666", "structure_Å": "Mo1 0.00 0.00 1.55; F2 0.31 -0.34 3.71; F3 -1.44 1.44 1.92; N4 1.30 -1.32 1.82; H5 0.98 -1.02 3.14; Mo(s) -1.42 -1.41 -0.24; Mo(s) 1.41 1.41 -0.24; Mo(s) -1.50 1.50 -0.22; Mo(s) 1.45 -1.47 -0.13"}}, "notes": ["Another path has a saddle in rev-vdW-DF2, at +0.63 eV from this top.", "In rev-vdW-DF2, r²SCAN+rVV10, optB88-vdW, RPBE the top lies below the reactants or the products, so the barrier is only the rise to the higher of those."], "run_times": ["a search for a fragment's poses with the learned potential PET-MAD (113 atoms): 495 s on 16 vCPUs (AMD EPYC).", "a search for a step's saddles with the learned potential PET-MAD (113 atoms): 1,805 s on 16 vCPUs (AMD EPYC).", "rev-vdW-DF2 search for a saddle and its ends in our DFT code, with the learned potential PET-MAD choosing the steps (113 atoms): 14,465 s on 16 vCPUs (Intel Xeon).", "rev-vdW-DF2 relaxation of a slab in our DFT code (108 atoms): 56 s on 16 vCPUs (AMD EPYC).", "rev-vdW-DF2 single point on a slab in our DFT code, with a search for lower electronic states, 3 runs (108 to 113 atoms): 31 to 1,487 s each on 16 vCPUs (AMD EPYC, Intel Xeon).", "r²SCAN+rVV10 single point on a slab in our DFT code, with a search for lower electronic states, 2 runs (108 to 113 atoms): 227 to 247 s each on 16 vCPUs (AMD EPYC).", "optB88-vdW single point on a slab in our DFT code, with a search for lower electronic states, 2 runs (108 to 113 atoms): 95 to 350 s each on 16 vCPUs (Intel Xeon).", "RPBE single point on a slab in our DFT code, with a search for lower electronic states, 2 runs (108 to 113 atoms): 57 to 122 s each on 16 vCPUs (Intel Xeon).", "searches for saddles and their ends with a learned potential, and not DFT (113 atoms): 24 s on one shared H100.", "rev-vdW-DF2 force constants of an adsorbate by finite differences in our DFT code (113 atoms): 752 s on 16 vCPUs (AMD EPYC)."]}